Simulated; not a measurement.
{"formula": "FeCo6Ga", "space_group": "P-6m2", "property": "relaxed structure and formation energy", "method": {"name": "r²SCAN", "program": "dft", "known_error": "On magnetic metals in our tests, it missed measured formation enthalpies by 0.08 eV per atom and volumes by 2% on average. Its competing phases and elements may have used any of our builds. Put on one zero, their energies agreed within 0.13 meV per atom in nine of ten, but about one magnetic run in fifty ended in another state."}, "notes": ["A learned potential took the relaxation's first steps, and DFT finished it. No distortion of lower symmetry was looked for, except any that an order of spins or orbitals brings, so the crystal may be unstable against one.", "The hull is built from a list of measured and predicted phases of these elements, in the same method. Most of those were relaxed by a learned potential and then loosely by DFT, which in a few left the potential's cell as it was.", "In our tests the cohesive energies of 22 transition metals missed by 0.4 eV per atom on average, and a compound carries its elements' errors in proportion.", "The states at the Fermi level are averaged over about 0.1 eV.", "A label such as Co1 counts that element's sites, in the structure's order.", "The formation energy is relative to ferromagnetic bcc Fe, ferromagnetic fcc Co (lower in r²SCAN than its usual form) and α-Ga.", "Our list of phases has no other structure of this formula, so none was compared.", "r²SCAN puts the magnetic metals Cr, Fe and Co too low in energy beside many of their compounds, so one that has been made can seem unstable, most of all where that element is among its competing phases. In our tests, the formation energies of CoSb, Co₂P, Zr₂Co, HfCo₂, FeGe, FeSi and Cr₃Si lay about 0.1 to 0.2 eV per atom above measured ones, but those of Pt's alloys with Cr or Fe (CrPt₃, FePt, FePt₃ and Fe₃Pt) lay about as far below.", "r²SCAN can give a metal moments that are too large, or that the real one lacks, and can choose the wrong order."], "structure": {"cell": {"a": 5.024, "c": 4.1}, "sites": [["Fe", "1a", 0, 0, 0], ["Co", "3j", 0.5023, 0.4977, 0], ["Co", "3k", 0.8322, 0.1678, 0.5], ["Ga", "1d", "1/3", "2/3", 0.5]], "relaxed_in": "r²SCAN", "before_relaxation": {"source": "a calculated one from the Alexandria database", "space_group": "P-6m2", "cell": {"a": 5.045, "c": 4.093}, "sites": [["Fe", "1a", 0, 0, 0], ["Co", "3j", 0.5008, 0.4992, 0], ["Co", "3k", 0.8328, 0.1672, 0.5], ["Ga", "1d", "1/3", "2/3", 0.5]]}}, "values": {"formation_energy_eV_per_atom": 0.026, "energy_above_hull_meV_per_atom": 152, "cohesive_energy_eV_per_atom": 4.46, "band_gap_eV": 0.0, "states_at_fermi_level_per_eV_per_atom": 0.89, "unenhanced_sommerfeld_coefficient_mJ_per_K2_per_mol_of_atoms": 2.11, "density_g_per_cm3": 8.88, "volume_Å3_per_atom": 11.2, "magnetic_order": "ferromagnetic", "kind_of_order_is_decided_in_this_method": true, "net_moment_μB_per_formula_unit": 13.09, "dimensions_of_bonding": 3, "is_polar": false, "nearest_neighbours_Å": {"Co–Co": 2.48, "Co–Ga": 2.51, "Fe–Co": 2.51}, "neighbours": {"Fe": "12 Co (6 at 2.51 and 6 at 2.52 Å) [anticuboctahedron]", "Co1": "8 Co (2 at 2.48, 4 at 2.50 and 2 at 2.55 Å), 2 Fe at 2.51 Å and 2 Ga at 2.52 Å [anticuboctahedron]", "Co2": "8 Co (2 at 2.49, 4 at 2.50 and 2 at 2.53 Å), 2 Ga at 2.51 Å and 2 Fe at 2.52 Å [anticuboctahedron]", "Ga": "12 Co (6 at 2.51 and 6 at 2.52 Å) [anticuboctahedron]"}, "shortest_distances_of_other_pairs_Å": {"Fe–Ga": 3.55}, "lowest_mixture_of_other_formulas": [{"formula": "Co2FeGa", "space_group": "Fm-3m", "share_of_atoms": 0.5, "formation_energy_eV_per_atom": -0.252, "structure_is_from": "the Materials Project"}, {"formula": "Co", "share_of_atoms": 0.5}], "energy_above_that_mixture_meV_per_atom": 152}, "run_times": {"relaxation_and_ground_state": ["The learned potential PET-OMat, first guess at the structure, which DFT may not use (8 atoms): 11 s on 4 vCPUs (Intel Xeon).", "r²SCAN single point, 11 runs (8 atoms): from 11 s (640 k-points, light settings) to 58 s (640 k-points, spin-polarised, light settings) on 4 vCPUs (AMD EPYC), summing to 6.2 min.", "r²SCAN single point, 4 runs (16 atoms, spin-polarised): from 10 s (320 k-points, light settings) to 46 s (384 k-points, light settings) on 16 vCPUs (AMD EPYC), summing to 95 s.", "r²SCAN relaxation, 4 runs (spin-polarised): from 14 s (8 atoms, 576 k-points, 6 steps) to 2.3 min (16 atoms, 256 k-points, 14 steps) on 16 vCPUs (AMD EPYC), summing to 4.2 min.", "r²SCAN single point (8 atoms, 640 k-points, spin-polarised, light settings): 56 s on 4 vCPUs (AMD EPYC).", "r²SCAN single point with band energies (8 atoms, 1,200 k-points, bands at 209 k-points, spin-polarised): 23 s on 16 vCPUs (AMD EPYC).", "Together these used 2.1 vCPU-hours."]}}